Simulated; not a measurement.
{"formula": "Pb4LaSb3O13", "space_group": "R3m", "property": "relaxed structure and formation energy", "method": {"name": "r²SCAN", "program": "dft", "known_error": "On oxides and halides in our tests, it missed measured formation enthalpies by 0.07 eV per atom and volumes by 1% on average. Its competing phases and elements may have used any of our builds. Put on one zero, their energies agreed within 0.13 meV per atom in nine of ten, but about one magnetic run in fifty ended in another state."}, "notes": ["A learned potential took the relaxation's first steps, and DFT finished it. No distortion of lower symmetry was looked for, except any that an order of spins or orbitals brings, so the crystal may be unstable against one.", "The values with spin–orbit coupling rest on a further run, with no atom moved. All the others leave it out. In our tests on four compounds of Pb, formation energies lay 0.12 eV per atom below measured enthalpies on average without the coupling, and 0.03 below with it.", "The hull is built from a list of measured and predicted phases of these elements, in the same method. Most of those were relaxed by a learned potential and then loosely by DFT, which in a few left the potential's cell as it was.", "Without spin–orbit coupling, which lowers free atoms of Tl, Pb, Bi and Po, the cohesive energy is too high.", "A label such as Pb1 counts that element's sites, in the structure's order.", "The formation energy is relative to fcc Pb, double hcp La, rhombohedral Sb and O₂ molecules.", "Our list of phases has no other structure of this formula, so none was compared.", "The gap in r²SCAN is typically 20 to 30% too narrow, by our tests.", "With spin–orbit coupling a gap in r²SCAN is usually too narrow, so it needn't be nearer the real one than the gap without."], "values": {"formation_energy_eV_per_atom": -1.767, "energy_above_hull_meV_per_atom": 3, "cohesive_energy_eV_per_atom": 4.61, "band_gap_eV": 1.96, "gap_is_direct": false, "least_direct_gap_eV": 2.11, "density_g_per_cm3": 8.07, "volume_Å3_per_atom": 15.1, "magnetic_order": "none", "formation_energy_with_spin_orbit_eV_per_atom": -1.702, "band_gap_with_spin_orbit_eV": 1.83, "least_direct_gap_with_spin_orbit_eV": 1.99, "dimensions_of_bonding": 3, "is_polar": true, "nearest_neighbours_Å": {"Sb–O": 1.94, "Pb–O": 2.27, "La–O": 2.38}, "neighbours": {"Pb1": "7 O (1 at 2.27, 3 at 2.67 and 3 at 2.69 Å)", "Pb2": "6 O at 2.36 to 2.93 Å [1 more O at 3.18 Å]", "La": "6 O (3 at 2.38 and 3 at 2.42 Å) [LaO₆ octahedron, angles 83 to 100°]", "Sb": "6 O (1 at 1.94, 1 at 1.98 and 4 at 2.01 Å) [SbO₆ octahedron, angles 84 to 97°]", "O1": "4 Pb (1 at 2.27 and 3 at 2.36 Å)", "O2": "2 Sb at 2.01 Å (142° apart) and 2 Pb at 2.67 and 2.93 Å", "O3 and O4": "1 Sb at 1.94 to 1.98 Å, 1 La at 2.38 to 2.42 Å and 2 Pb at 2.47 to 2.65 Å", "O5": "2 Sb at 2.01 Å (144° apart) and 1 Pb at 2.69 Å"}, "shortest_distances_of_other_pairs_Å": {"Pb–Pb": 3.73, "Pb–Sb": 3.77, "Sb–Sb": 3.8, "Pb–La": 3.81, "La–Sb": 3.82}, "lowest_mixture_of_other_formulas": [{"formula": "Pb14Sb10O39", "space_group": "Amm2", "share_of_atoms": 0.6, "formation_energy_eV_per_atom": -1.483, "structure_is_by_analogy": true}, {"formula": "LaSbO4", "space_group": "P2_1/c", "share_of_atoms": 0.286, "formation_energy_eV_per_atom": -2.58, "structure_is_from": "the Materials Project"}, {"formula": "PbO", "space_group": "P4/nmm", "share_of_atoms": 0.114, "formation_energy_eV_per_atom": -1.248, "structure_is_from": "the Materials Project"}], "energy_above_that_mixture_meV_per_atom": 3}, "structure": {"cell": {"a": 7.625, "c": 18.889}, "sites": [["Pb", "3a", 0, 0, 0], ["Pb", "9b", 0.1633, 0.8367, 0.8287], ["La", "3a", 0, 0, 0.4972], ["Sb", "9b", 0.1674, 0.8326, 0.3325], ["O", "3a", 0, 0, 0.8797], ["O", "9b", 0.1312, 0.8688, 0.6751], ["O", "9b", 0.1619, 0.8381, 0.4372], ["O", "9b", 0.1801, 0.8199, 0.2302], ["O", "9b", 0.2036, 0.7964, 0.9948]], "relaxed_in": "r²SCAN", "before_relaxation": {"source": "a guess, made by putting other elements into another crystal's structure, and relaxing or resizing it with learned potentials", "space_group": "R3m", "cell": {"a": 7.635, "c": 18.843}, "sites": [["Pb", "3a", 0, 0, 0], ["Pb", "9b", 0.1636, 0.8364, 0.8288], ["La", "3a", 0, 0, 0.4975], ["Sb", "9b", 0.1673, 0.8327, 0.3316], ["O", "3a", 0, 0, 0.8796], ["O", "9b", 0.1311, 0.8689, 0.6724], ["O", "9b", 0.1619, 0.8381, 0.4365], ["O", "9b", 0.178, 0.822, 0.2285], ["O", "9b", 0.203, 0.797, 0.9938]]}}, "notes_on_the_results": {"notes": ["Through its 7 O, Pb1 shares edges with 6 Sb, and corners with 6 Pb. Through its 6 O, Pb2 shares edges with 2 Pb, 2 La and 2 Sb, and corners with 4 Pb (Pb–O–Pb 85 to 114°) and 2 Sb. Through its 6 O, La shares edges with 6 Pb, and corners with 6 Sb. Through its 6 O, Sb shares edges with 4 Pb, and corners with 2 Pb, 2 La and 4 Sb (Sb–O–Sb 142 to 144°).", "The relaxed crystal is itself among the listed phases, one built by analogy with a form of Pb₄ScSb₃O₁₃.", "No moments survive from a start with parallel spins.", "The band gap is indirect, from the zone-boundary point k = (0, 0.5, 1) to Γ. The least direct gap lies at Γ. Here k is in the reciprocal axes of the conventional cell."]}, "run_times": {"relaxation_and_ground_state": ["The learned potential PET-MAD, first guess at the structure, which DFT may not use (21 atoms): 11 s on 4 vCPUs (Intel Xeon).", "r²SCAN single point, 3 runs (21 atoms): from 15 s (3×3×3 k-mesh) to 21 s (3×3×3 k-mesh, spin-polarised) on 4 vCPUs (Intel Xeon), summing to 56 s.", "r²SCAN relaxation (21 atoms, 3×3×3 k-mesh, 7 steps): 25 s on 4 vCPUs (Intel Xeon).", "r²SCAN single point with band energies (21 atoms, 3×3×3 k-mesh, bands at 33 k-points): 14 s on 16 vCPUs (Intel Xeon).", "r²SCAN single point with band energies (21 atoms, 3×3×3 k-mesh, bands at 16 k-points): 15 s on 4 vCPUs (Intel Xeon).", "r²SCAN+SOC single point with band energies, 2 runs (21 atoms, 3×3×3 k-mesh): 15 s (with a search for the band edges over many further k-points) and 24 s (bands at 9 k-points) on 16 vCPUs (Intel Xeon).", "Together these used 21 vCPU-minutes."]}}